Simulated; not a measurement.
{"formula": "Sr2CoWO6", "space_group": "P-1", "property": "electric field gradients and quadrupole couplings", "method": {"name": "r²SCAN+U (U = 2.3 eV on Co and 3 eV on W)", "program": "dft", "known_error": "In our tests on 74 crystals, none a known magnet or with a U, 83 quadrupole couplings lay typically 10% from the measured ones, but small ones can be far off, and in four salts with nearly degenerate d orbitals Fe's Mössbauer splittings were mostly 1.6 to 3 times too large."}, "notes": ["The gradients are for atoms at rest. Vzz is the tensor's principal value of largest size. A coupling is the size of eQVzz/h, for the isotope's tabulated quadrupole moment Q (Stone, IAEA, INDC(NDS)-0833, 2021). A site's number counts its element's sites in the structure's order.", "Spin–orbit coupling is left out, which can move the gradients at and beside W. In our tests it moved some heavy elements' by next to nothing, and Bi's in Bi₂Se₃ by over half.", "We haven't compared a gradient at W with measurement, so the known error doesn't cover it.", "The gradients are those of the magnetic state, whose order, uneven filling of the orbitals or slight distortion can give a site a gradient or an asymmetry that the structure's symmetry forbids. Where it makes a site's atoms differ, the largest is given. An NQR line leaves out the hyperfine field of that order, which would split it.", "The remaining notes are on the crystal's structure and ground state.", "The crystal's structure is within 0.1 Å of space group C2/m.", "In our tests on oxides, the gap in r²SCAN with a U missed measured ones by 0.5 eV on average, and was about as often too wide as too narrow.", "r²SCAN+U can choose the wrong magnetic order, or give one to a crystal that really has none.", "With a U, an order of the d orbitals can distort a crystal far more than it really does."], "caution": "The crystal's structure or ground state is in some doubt; see the notes after the results.", "values": {"sites": {"Sr": {"Vzz_1e21_V_per_m2": -2.95, "asymmetry": 0.52, "isotope": "87Sr", "quadrupole_coupling_size_MHz": 21.8, "highest_NQR_line_MHz": 3.55}, "Co": {"Vzz_1e21_V_per_m2": 10.2, "asymmetry": 0.18, "Vzz_axis": "at 54° to its shortest bond (to O)", "isotope": "59Co", "quadrupole_coupling_size_MHz": 103, "highest_NQR_line_MHz": 22.0}, "W": {"Vzz_1e21_V_per_m2": 1.88, "asymmetry": 0.48}, "O1": {"Vzz_1e21_V_per_m2": 2.57, "asymmetry": 0.2, "isotope": "17O", "quadrupole_coupling_size_MHz": 1.59, "highest_NQR_line_MHz": 0.474}, "O2": {"Vzz_1e21_V_per_m2": 2.59, "asymmetry": 0.55, "isotope": "17O", "quadrupole_coupling_size_MHz": 1.6, "highest_NQR_line_MHz": 0.457}, "O3": {"Vzz_1e21_V_per_m2": 2.49, "asymmetry": 0.13, "isotope": "17O", "quadrupole_coupling_size_MHz": 1.54, "highest_NQR_line_MHz": 0.46}}}, "structure": {"cell": {"a": 5.596, "b": 5.601, "c": 5.608, "alpha": 119.5, "beta": 90.39, "gamma": 119.94}, "sites": [["Sr", "2i", 0.2516, 0.4984, 0.7462], ["Co", "1a", 0, 0, 0], ["W", "1f", 0.5, 0, 0.5], ["O", "2i", 0.2246, 0.9923, 0.7034], ["O", "2i", 0.2664, 0.9486, 0.2037], ["O", "2i", 0.2894, 0.5213, 0.288]], "relaxed_in": "r²SCAN+U (U = 2.3 eV on Co and 3 eV on W)", "starting_structure": "a calculated one from the Materials Project"}, "ground_state": {"method": "r²SCAN+U", "program": "dft", "energy_above_hull_meV_per_atom": 0, "magnetic_order": "antiferromagnetic"}, "notes_on_the_results": {"notes": ["By Löwdin's projections, Co's d orbitals hold 7.21 electrons, and dxy + dx²−y² − (dxz + dyz)/2 − dz² is +0.38, with z along the axis of Vzz. These counts move charge from anions to cations, so they compare only between sites with like neighbours, and to about 0.03 electron. A positive imbalance makes Vzz more positive, but uneven p orbitals, which aren't counted, often outweigh it.", "The remaining notes are on the crystal's structure and ground state.", "The crystal's relaxation began in space group I4/m with 10 atoms in the primitive cell, and didn't keep that symmetry.", "The electrons with a U may settle in several states, and this is the lowest that a search found in this cell."]}, "run_times": {"this_property": ["r²SCAN+U single point with electric field gradients (20 atoms, 196 k-points, spin-polarised): 60 s on 16 vCPUs (AMD EPYC).", "r²SCAN+U single point (20 atoms, 196 k-points, spin-polarised): 48 s on 16 vCPUs (AMD EPYC).", "Together these used 29 vCPU-minutes."]}}